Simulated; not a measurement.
{"formula": "BaSb2F12", "space_group": "P-1", "property": "band gap's change with temperature", "method": {"name": "the non-adiabatic theory of Allen, Heine and Cardona, with r²SCAN's electrons and harmonic phonons from displaced atoms in a supercell", "program": "VASP 6.6.1, with our DFT code for the Born charges and the electronic permittivity; UPET 0.3.1 for the learned potentials; phonopy 4.13.0 to test the phonons; and our own scripts for the force constants, the longest polar waves and Fröhlich's estimate", "known_error": "In our tests on tetrahedral group IV, III–V and II–VI semiconductors, 12 slopes near 300 K were typically 12% off measurement, mostly too gentle, and 15 zero-point shifts 40% off (most against the values in Miglio et al., arXiv:2011.12765), mostly too large in size, but other crystals may err far more: in LiH the method missed nearly all of the gap's measured fall from 0 to 300 K."}, "notes": ["Any expansion would have been doubtful here, as the learned potential that gives it has no dispersion, which layers, chains and molecules need.", "The phonons were calculated in one supercell, of 60 atoms and with one wave vector for its electrons, and interpolated to a mesh of 16×16×8, with a correction for longer polar waves.", "A broadening of the levels by 20 meV leaves the polar phonons' part of the slope unsure by about 20%, and usually too steep.", "With Sb, spin–orbit coupling can change an edge and its shift.", "Each shift, and each change of the cell, is from the static crystal, whose atoms are at rest. A band edge's shift is positive upward in energy. The edges' wave vectors are the ground state's, and a real or warm crystal may order its valleys otherwise. Excitons, spin–orbit coupling and the phonons' anharmonicity are left out.", "The vibrations are calculated without rVV10, in the cell that was relaxed with it.", "In our tests on layered HfS₂ and MoSe₂, the gap's fall from 0 to 300 K at a fixed lattice was a fifth and a half of the measured one (PMC9502516 and PMC8978178), and the expansion made both misses larger.", "Fröhlich's binding, αħω, is what the field of the polar phonons alone would give a carrier at its band edge, and is only for comparison. Its mass is the square of the mean of √m over directions and over the edge's bands, a polar phonon's energy from the edge.", "The remaining notes are on the crystal's structure and ground state.", "The gap of a halide in r²SCAN+rVV10 is typically 25 to 35% too narrow, by our tests."], "caution": "Some of these results are doubtful; see the notes after them.", "structure": {"cell": {"a": 4.916, "b": 4.924, "c": 8.864, "alpha": 101.96, "beta": 91.98, "gamma": 96.94}, "sites": [["Ba", "1a", 0, 0, 0], ["Sb", "2i", 0.4023, 0.3105, 0.7181], ["F", "2i", 0.1253, 0.4637, 0.8501], ["F", "2i", 0.1724, 0.9657, 0.7027], ["F", "2i", 0.2405, 0.4017, 0.547], ["F", "2i", 0.3116, 0.8524, 0.3812], ["F", "2i", 0.3781, 0.336, 0.2176], ["F", "2i", 0.4593, 0.7797, 0.092]], "relaxed_in": "r²SCAN+rVV10", "starting_structure": "a calculated one from the Materials Project"}, "values": {"slope_at_300_K_meV_per_K": null, "zero_point_shift_meV": null, "shift_at_300_K_meV": null}, "ground_state": {"method": "r²SCAN+rVV10", "program": "our DFT code", "energy_above_hull_meV_per_atom": 0, "band_gap_eV": 5.88, "band_gap_with_spin_orbit_eV": 5.88, "magnetic_order": "none"}, "notes_on_the_results": {"notes": ["No value is given.", "In r²SCAN a phonon branch is imaginary or nearly so between the wave vectors that were calculated.", "Either the crystal is close to a distortion or the interpolation fails, and harmonic averages can't be trusted.", "The run's numbers follow all the same, and may be far off.", "At a fixed lattice, zero-point motion moves the valence edge (at Γ) by +692 meV and the conduction edge (at Γ) by −360, and so the gap by −1052.", "At 300 K these are +1002, −578 and −1580 meV.", "For comparison, the long-range field of polar phonons alone would bind a hole by 795 meV (α = 23, with ⟨√m⟩² = 16 electron masses), and an electron by 179 meV (α = 5.3, with ⟨√m⟩² = 0.81 electron masses).", "That is Fröhlich's αħω, with ε∞ = 2.2, ε₀ = 5.7 and a mean polar phonon of 34 meV.", "The phonons' mean energy is 37 meV.", "The atoms' root mean square displacements along one axis at 0 and 300 K are, in pm: F 6.8 and 14.6; Sb 3.7 and 11.1; Ba 4.1 and 12.3.", "The crystal distorts, or has imaginary modes at rest or under a slight strain, in the learned potential PET-OMAD, which relaxes the structure in place of DFT.", "The thermal expansion is left out, since in the learned potential PET-MAD, which relaxes the structure in place of DFT, the crystal's phonons, averaged over its pulls and pushes, have an imaginary mode of 54i cm⁻¹.", "It may be unstable, or turn so under a slight strain, but a potential can also invent such a mode.", "Without the expansion there are no totals.", "At a fixed lattice, the gap changes by −2.581 meV/K near 300 K.", "None of these shifts is settled.", "Halving that mesh moves the shifts at 0 and 300 K by 32 and 6 meV, and the slope by 0.11 meV/K.", "Another valley lies close to the valence edge, and may shift differently.", "A hole couples so strongly that it may well trap itself, which this theory leaves out.", "Some phonons come out imaginary or next to zero from the interpolation, and the imaginary ones are left out.", "A second run, in a wider supercell, could outlast the 20 hours that a run is given here.", "In VASP's runs for the vibrations, the gap between the wave vectors of the ground state's edges is 5.76 eV before any shift.", "The modes that slide and bend the layers are therefore rough, and so is the slope, which they feed.", "The remaining notes are on the crystal's structure and ground state.", "The crystal's relaxation began in space group P1 with 15 atoms in the primitive cell, and ended within 0.03 Å of the higher symmetry of space group P-1."]}, "run_times": {"this_property": ["Our DFT code, r²SCAN single point (15 atoms, 48 k-points): 12 s on 4 vCPUs (AMD EPYC).", "Our DFT code, r²SCAN DFPT permittivity and Born charges with their ground state (15 atoms, 48 k-points, further k-points of its own for the field's response): 10 s on 16 vCPUs (AMD EPYC).", "The learned potential PET-OMAD, relaxation, and quasi-harmonic phonons in supercells (15-atom unit cell): 6.1 min on 4 vCPUs (AMD EPYC).", "The learned potential PET-MAD, relaxation, and quasi-harmonic phonons in supercells (15-atom unit cell): 12 min on 4 vCPUs (AMD EPYC).", "Our DFT code, r²SCAN+rVV10 single point with band energies (15 atoms, 48 k-points, bands at 8 k-points): 12 s on 4 vCPUs (AMD EPYC).", "Our DFT code, r²SCAN+rVV10 single point with band energies, 2 runs (15 atoms, 48 k-points): 8 s (bands at 45 k-points) and 10 s (bands at 44 k-points) on 16 vCPUs (AMD EPYC)."]}}